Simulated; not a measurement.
{"formula": "La4Ag2C", "space_group": "C2/m", "property": "plasma frequency and Fermi velocity", "method": {"name": "r²SCAN", "program": "The DFT code and BoltzTraP2 26.3.1", "known_error": "In our tests on 28 metals, its plasma frequencies missed the measured ones by 13% in the median and were mostly too high, most of all in the magnets Fe and FeSn, at 1.7 and 2.6 times the measured."}, "notes": ["BoltzTraP2 interpolated the bands from 2144 irreducible k-points. The sums over the Fermi surface are at 300 K, without spin–orbit coupling, averaged over magnetic domains. The plasma frequency is Drude's, unscreened. All electrons are taken to have one mean free path λ, which isn't calculated. Correlations that make electrons heavier are left out.", "These are the figures of the magnetic order that is given, and can change much with that order."], "values": {"plasma_frequency_eV": 1.93, "rms_fermi_velocity_1e5_m_per_s": 2.43, "resistivity_times_mean_free_path_1e-16_ohm_m2": 34.3, "lowest_plasma_frequency_eV": 1.76, "highest_plasma_frequency_eV": 2.1, "resistivity_times_mean_free_path_along_best_axis_1e-16_ohm_m2": 29.3, "resistivity_times_mean_free_path_along_worst_axis_1e-16_ohm_m2": 41.0}, "structure": {"cell": {"a": 13.811, "b": 3.951, "c": 8.762, "beta": 125.54}, "sites": [["La", "4i", 0.0882, 0, 0.3504], ["La", "4i", 0.3531, 0, 0.9418], ["Ag", "4i", 0.3772, 0, 0.3326], ["C", "2a", 0, 0, 0]], "relaxed_in": "r²SCAN", "starting_structure": "a calculated one from the Alexandria database"}, "ground_state": {"method": "r²SCAN", "program": "dft", "energy_above_hull_meV_per_atom": null, "magnetic_order": "antiferromagnetic"}, "notes_on_the_results": {"notes": ["The plasma frequency is 2.10 eV at 2° from c, 1.93 along b and 1.76 at 2° from the normal to the bc plane, with a root mean square of 1.93. On their own k-mesh, these sums have 0.67 states per eV and atom at the Fermi level.", "The resistivity times λ is 29.3 × 10⁻¹⁶ Ω m² at 6° from c, 34.6 along b and 41.0 at 6° from the normal to the bc plane, with a harmonic mean of 34.3.", "The remaining notes are on the crystal's structure and ground state.", "Each spin is spread over several atoms or lies between them. The spin density's absolute value adds up to 1.41 μB per formula unit, and the moments within atomic spheres, without their signs, to 0.10. The state that counts as parallel spins has a net moment of 1.25 μB per formula unit. DFT often gives a metal weak moments that the real one lacks, so this one's may not be real.", "Another opposed order of its spins, which wasn't relaxed, may lie as low, and would have somewhat different moments and bands."]}, "run_times": {"this_property": ["r²SCAN single point with band energies, 10 runs (14 atoms, 240 k-points, spin-polarised): from 2.5 min (bands at 106 k-points) to 7.0 min (bands at 715 k-points) on 16 vCPUs (Intel Xeon), summing to 46 min.", "BoltzTraP2, band interpolation and Boltzmann transport, 4 runs (14 atoms): from 4 s (18 bands, 106 irreducible k-points) to 28 s (20 bands, 2,144 irreducible k-points) on 4 vCPUs (AMD EPYC), summing to 44 s.", "Together these used 12 vCPU-hours."]}}